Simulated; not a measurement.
{"formula": "K3CeCl6", "space_group": "R-3", "property": "relaxed structure and formation energy", "method": {"name": "r²SCAN+U (U = 1 eV on Ce)", "program": "dft", "known_error": "On oxides and halides of Ce and uranium in our tests, it missed measured formation enthalpies by 0.04 eV per atom on average."}, "notes": ["A learned potential took the relaxation's first steps, and DFT finished it. No distortion of lower symmetry was looked for, except any that an order of spins or orbitals brings, so the crystal may be unstable against one.", "The hull is built from a list of measured and predicted phases of these elements, in the same method. Most of those were relaxed by a learned potential and then loosely by DFT, which in a few left the potential's cell as it was.", "The energies of the metals with a U, and of O₂, F₂ and Cl₂, each have a shift that is fitted to measured formation enthalpies.", "A label such as K1 counts that element's sites, in the structure's order.", "The formation energy is relative to bcc K, Ce's fitted energy and Cl₂'s fitted energy.", "The electrons with a U may settle in several states, and this is the lowest that a search found in this cell. The moment on Ce is the spin alone, without the orbital moment, which opposes the spin and is usually larger.", "In our tests on UO₂, CeO₂ and CeF₃, the gap in r²SCAN+U was about 1 to 3 eV too narrow (against the measured gaps in Chen and Kaltsoyannis, J. Phys. Chem. C 126, 11426, 2022; Lukens et al., Chemical Science, 2023; and Itoh et al., Journal of Luminescence, 2009).", "r²SCAN+U can choose the wrong magnetic order, or give one to a crystal that really has none."], "caution": "Some of these results are doubtful; see the notes after them.", "values": {"formation_energy_eV_per_atom": -2.423, "energy_above_hull_meV_per_atom": 39, "band_gap_eV": 2.16, "gap_is_direct": true, "least_direct_gap_eV": 2.16, "density_g_per_cm3": 2.24, "volume_Å3_per_atom": 34.78, "magnetic_order": "ferromagnetic", "kind_of_order_is_decided_in_this_method": false, "net_moment_μB_per_formula_unit": 1.0, "dimensions_of_bonding": 3, "is_polar": false, "nearest_neighbours_Å": {"Ce–Cl": 2.77, "K–Cl": 3.11}, "neighbours": {"K1": "6 Cl at 3.11 Å [KCl₆ octahedron, angles 83 to 97°]", "K2": "6 Cl (3 at 3.12 and 3 at 3.30 Å)", "Ce": "6 Cl at 2.77 Å [CeCl₆ octahedron]", "Cl": "1 Ce at 2.77 Å and 3 K (1 at 3.11, 1 at 3.12 and 1 at 3.30 Å)"}, "lowest_mixture_of_other_formulas": [{"formula": "K2CeCl5", "space_group": "Pnma", "share_of_atoms": 0.8, "formation_energy_eV_per_atom": -2.52, "structure_is_from": "the Materials Project"}, {"formula": "KCl", "space_group": "Fm-3m", "share_of_atoms": 0.2, "formation_energy_eV_per_atom": -2.226, "structure_is_from": "the Materials Project"}], "energy_above_that_mixture_meV_per_atom": 39}, "structure": {"cell": {"a": 7.892, "c": 19.346}, "sites": [["K", "3a", 0, 0, 0], ["K", "6c", 0, 0, 0.2861], ["Ce", "3b", 0, 0, 0.5], ["Cl", "18f", 0.0325, 0.2939, 0.5867]], "relaxed_in": "r²SCAN+U (U = 1 eV on Ce)", "before_relaxation": {"source": "a calculated one from the Open Quantum Materials Database", "space_group": "R-3", "cell": {"a": 7.898, "c": 19.61}, "sites": [["K", "3a", 0, 0, 0], ["K", "6c", 0, 0, 0.2868], ["Ce", "3b", 0, 0, 0.5], ["Cl", "18f", 0.0311, 0.2953, 0.5863]]}}, "notes_on_the_results": {"notes": ["Another structure of this formula, one built by analogy with a form of K₃DyCl₆, in space group P2_1/c, lies 13 meV per atom below the crystal. That structure has a formation energy of −2.436 eV per atom and 32.7 Å³ per atom, and is listed with 40 atoms in its primitive cell. On its own mesh of k-points, that structure's gap is 2.2 eV in r²SCAN+U (a full calculation may find another magnetic order, and a gap that differs by about 1 eV).", "The magnetic order is undecided, since the lowest states are too close to rank with confidence. The spins lie 7.9 Å or more apart and hardly couple, so they would be paramagnetic at all but the lowest temperatures.", "Occupations of the f shells' natural orbitals, out of 1 for each spin, with U = 1 eV on Ce: Ce, majority 1.00, 0.03 × 3, 0.01 × 3 and minority 0.02 × 3, 0.01 × 3, 0.00.", "The band gap is direct, at the zone-boundary point k = (0, 0, 1.5). Both edges of the gap belong to the majority spin. Here k is in the reciprocal axes of the conventional cell."]}, "run_times": {"relaxation_and_ground_state": ["The learned potential PET-MAD, first guess at the structure, which DFT may not use (10 atoms): 10 s on 4 vCPUs (AMD EPYC).", "r²SCAN+U single point, 8 runs: from 12 s (10 atoms, 16 k-points, light settings) to 41 s (20 atoms, 8 k-points, spin-polarised, light settings) on 4 vCPUs (Intel Xeon), summing to 3.0 min.", "r²SCAN+U single point, 4 runs (spin-polarised): from 12 s (10 atoms, 128 k-points) to 32 s (20 atoms, 64 k-points) on 16 vCPUs, summing to 83 s.", "r²SCAN+U search for the lowest filling of the orbitals, 2 runs (10 atoms, 2×2×2 k-mesh, spin-polarised, light settings): 15 to 97 s each on 4 vCPUs (Intel Xeon).", "r²SCAN+U relaxation (10 atoms, 3×3×3 k-mesh, spin-polarised, 5 steps): 29 s on 16 vCPUs (Intel Xeon).", "r²SCAN+U single point with band energies, 2 runs (10 atoms, 128 k-points, spin-polarised): 20 s (bands at 3 k-points) and 37 s (bands at 46 k-points) on 16 vCPUs (Intel Xeon).", "Together these used 65 vCPU-minutes."]}}